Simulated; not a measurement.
{"formula": "SrGa2Si2O8", "space_group": "C2/c", "property": "electronic permittivity and Born charges", "method": {"name": "HSE06 perturbation theory, with the ions held, on the structure from r²SCAN", "program": "dft", "known_error": "In our tests of HSE06 on 19 crystals without moments, the electronic permittivity was typically 2% from the measured one, and at worst 35% too low."}, "notes": ["The indices and the reflectance, at normal incidence, hold well below the gap and above the vibrations, and the polarisability is by Clausius and Mossotti's relation. A single permittivity is a mean over directions, and the single index and the reflectance follow from the mean electronic permittivity. The principal indices are listed lowest first, and the birefringence is their spread.", "Tensors have x along a and y in the plane of a and b, and a Born tensor is that of the atom at its site's listed position, with a row for each direction of the field. An element's sites are numbered in the structure's order.", "The structure's stability wasn't tested in HSE06.", "The remaining notes are on the crystal's structure and ground state.", "A real form can lie above another if it is made at high pressure or temperature. DFT can also misrank two forms, as r²SCAN puts rutile above anatase, and hcp Co above bcc.", "The gap in r²SCAN is typically 20 to 30% too narrow, by our tests."], "caution": "The crystal's structure or ground state is in some doubt; see the notes after the results.", "structure": {"cell": {"a": 13.253, "b": 13.169, "c": 8.504, "beta": 99.93}, "sites": [["Sr", "8f", 0.1842, 0.2463, 0.1993], ["Ga", "8f", 0.0799, 0.3735, 0.5242], ["Ga", "8f", 0.1301, 0.0713, 0.8804], ["Si", "8f", 0.0792, 0.1396, 0.508], ["Si", "8f", 0.1444, 0.4215, 0.9021], ["O", "8f", 0.0439, 0.1339, 0.9973], ["O", "8f", 0.059, 0.3743, 0.9977], ["O", "8f", 0.1076, 0.2503, 0.4405], ["O", "8f", 0.1189, 0.0647, 0.3795], ["O", "8f", 0.1356, 0.4568, 0.392], ["O", "8f", 0.1414, 0.1267, 0.6884], ["O", "8f", 0.1474, 0.3712, 0.729], ["O", "8f", 0.2503, 0.3751, 0.0061]], "relaxed_in": "r²SCAN", "starting_structure": "a measured one from the Crystallography Open Database"}, "values": {"electronic_permittivity": 2.59, "refractive_index": 1.61, "principal_refractive_indices": [1.599, 1.611, 1.615], "birefringence": 0.016, "reflectance_below_the_gap": 0.054, "electronic_polarisability_Å3_per_formula_unit": 15.1, "electronic_permittivity_tensor": [[2.58, 0, -0.03], [0, 2.59, 0], [-0.03, 0, 2.59]], "born_charges_e": [{"site": "Sr", "mean": 2.53, "tensor": [[2.51, -0.02, -0.11], [0.04, 2.48, -0.05], [-0.12, -0.06, 2.6]]}, {"site": "Ga1", "mean": 2.79, "tensor": [[2.72, 0.07, -0.01], [0.07, 2.93, -0.05], [0, -0.1, 2.71]]}, {"site": "Ga2", "mean": 2.75, "tensor": [[2.79, 0.15, 0.02], [0.11, 2.69, -0.04], [-0.02, -0.21, 2.77]]}, {"site": "Si1", "mean": 3.13, "tensor": [[3.08, -0.05, -0.1], [0, 3.16, 0.13], [-0.01, 0.06, 3.16]]}, {"site": "Si2", "mean": 3.07, "tensor": [[3.13, -0.27, -0.03], [-0.09, 3.03, -0.04], [-0.05, 0.36, 3.04]]}, {"site": "O1", "mean": -1.77, "tensor": [[-2.55, 0.17, 0.15], [0.23, -1.39, -0.22], [0.1, -0.18, -1.37]]}, {"site": "O2", "mean": -1.76, "tensor": [[-2.48, -0.21, 0.25], [-0.24, -1.46, 0.25], [0.11, 0.18, -1.35]]}, {"site": "O3", "mean": -1.87, "tensor": [[-1.4, -0.07, 0.36], [-0.11, -2.56, 0.04], [0.35, 0.05, -1.65]]}, {"site": "O4", "mean": -1.73, "tensor": [[-1.35, 0.29, 0.31], [0.31, -2.3, -0.46], [0.29, -0.37, -1.56]]}, {"site": "O5", "mean": -1.68, "tensor": [[-1.32, -0.33, 0.2], [-0.29, -2.4, 0.23], [0.22, 0.37, -1.34]]}, {"site": "O6", "mean": -1.77, "tensor": [[-1.38, -0.11, -0.24], [-0.12, -1.3, 0.28], [-0.24, 0.29, -2.63]]}, {"site": "O7", "mean": -1.79, "tensor": [[-1.4, 0.2, -0.19], [0.18, -1.38, -0.31], [-0.09, -0.37, -2.61]]}, {"site": "O8", "mean": -1.89, "tensor": [[-2.36, 0.1, -0.61], [0.03, -1.51, 0.05], [-0.54, 0.05, -1.8]]}]}, "ground_state": {"method": "r²SCAN", "program": "dft", "energy_above_hull_meV_per_atom": 19, "magnetic_order": "none"}, "notes_on_the_results": {"notes": ["The remaining notes are on the crystal's structure and ground state.", "The crystal lies 19 meV per atom above another structure of this formula, one from the Materials Project in space group P2_1/c."]}, "run_times": {"this_property": ["HSE06 single point (52 atoms, 4 k-points): 15 s on 16 vCPUs (Intel Xeon).", "HSE06 DFPT permittivity and Born charges with their ground state (52 atoms, 4 k-points, further k-points of its own for the field's response): 62 s on 32 vCPUs (AMD EPYC).", "Together these used 37 vCPU-minutes."]}}